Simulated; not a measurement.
{"formula": "Ac2SnI2", "space_group": "R-3m", "property": "band gap", "method": {"name": "HSE06, without phonons or spin–orbit coupling, but for the values that name the coupling", "program": "dft"}, "notes": ["The change that spin–orbit coupling makes to the gap is from HSE06 made self-consistent with it.", "In our tests on 16 gaps under 4 eV, HSE06 with the coupling was 0.2 eV narrower than measured on average, and it can be 1 eV narrower in an ionic crystal.", "Coordinates of k are in the reciprocal axes of the conventional cell."], "values": {"band_gap_eV": 0.71, "gap_type": "indirect", "valence_top_at": "Γ", "conduction_bottom_at": "zone-boundary point k = (0, 0.5, 1)", "least_direct_gap_eV": 0.85, "least_direct_gap_at": "zone-boundary point k = (0, 0.5, 1)", "band_gap_with_spin_orbit_eV": 0.57, "least_direct_gap_with_spin_orbit_eV": 0.8}, "structure": {"cell": {"a": 4.814, "c": 32.911}, "sites": [["Ac", "6c", 0, 0, 0.3891], ["Sn", "3a", 0, 0, 0], ["I", "6c", 0, 0, 0.2162]], "relaxed_in": "r²SCAN+rVV10", "starting_structure": "a calculated one from the Open Quantum Materials Database"}, "ground_state": {"method": "r²SCAN+rVV10", "program": "dft", "energy_above_hull_meV_per_atom": 0, "band_gap_eV": 0.57, "band_gap_with_spin_orbit_eV": 0.44, "magnetic_order": "none"}, "notes_on_the_results": {"on_the_method": {"known_error": "In our tests on 27 semiconductors to which it gave under 1 eV, HSE06 missed the measured gap by 0.2 eV on average."}}, "run_times": {"this_property": ["HSE06 single point with band energies, 2 runs (5 atoms): 70 s (25 k-points, bands at 1 k-point) and 3.7 min (100 k-points, bands at 4 k-points) on 16 vCPUs.", "HSE06+SOC single point with band energies (5 atoms, 25 k-points, bands at 1 k-point): 5.8 min on 32 vCPUs (AMD EPYC).", "Together these used 4.4 vCPU-hours."]}}